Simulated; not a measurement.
{"formula": "CaAuF6", "space_group": "P-1", "property": "magnetic ground state among collinear orders", "method": {"name": "r²SCAN", "program": "dft", "known_error": "On insulators without a U in our tests, it told rightly whether a magnet has a net moment or is an antiferromagnet in 124 of 135, missed measured ordered moments by 0.4 μB on average, and gave an order to 9 of 22 that really have none. Its competing phases and elements may have used any of our builds. Put on one zero, their energies agreed within 0.13 meV per atom in nine of ten, but about one magnetic run in fifty ended in another state."}, "notes": ["The moments are spins alone, and a site's is that within a sphere whose radius is about 0.4 of its atom's shortest bond.", "A label such as F3 counts that element's sites, in the structure's order.", "The values with spin–orbit coupling rest on a further run, with no atom moved and the spins started along c. All the others leave it out."], "caution": "Some of these results are doubtful; see the notes after them.", "values": {"magnetic_order": "antiferromagnetic", "kind_of_order_is_decided_in_this_method": true, "net_moment_μB_per_formula_unit": 0.0, "site_moments_μB": {"Au": [0.37, -0.37], "F3": [0.19, -0.19]}, "with_spin_orbit": {"sizes_of_spin_moments_μB": {"Au": 0.36, "F": {"from": 0.02, "to": 0.19}}}, "without_it_on_the_same_k_points": {"sizes_of_spin_moments_μB": {"Au": 0.37, "F": {"from": 0.02, "to": 0.2}}}, "list_of_orders_from_another_structure_or_filling": [{"order": "the ground state's order (spins opposed in none of the Au–Au pairs at 4.22 Å, all at 5.31 Å and none at 5.63 Å)", "energy_meV_per_magnetic_atom": -19.2}, {"order": "spins opposed in all of the Au–Au pairs at 4.22 Å, all at 5.31 Å and all at 5.63 Å", "energy_meV_per_magnetic_atom": -19.0}, {"order": "spins opposed in all of the Au–Au pairs at 4.22 Å, none at 5.31 Å and none at 5.63 Å", "energy_meV_per_magnetic_atom": -18.9}, {"order": "spins opposed in all of the Au–Au pairs at 4.22 Å, none at 5.31 Å and all at 5.63 Å", "energy_meV_per_magnetic_atom": -0.3}, {"order": "parallel spins", "energy_meV_per_magnetic_atom": 0}]}, "structure": {"cell": {"a": 4.226, "b": 5.304, "c": 5.633, "alpha": 96.79, "beta": 111.68, "gamma": 101.35}, "sites": [["Ca", "1a", 0, 0, 0], ["Au", "1g", 0, 0.5, 0.5], ["F", "2i", 0.0726, 0.6804, 0.2379], ["F", "2i", 0.2576, 0.2537, 0.4405], ["F", "2i", 0.3823, 0.7904, 0.8485]], "relaxed_in": "r²SCAN", "starting_structure": "a calculated one from the Alexandria database"}, "ground_state": {"method": "r²SCAN", "program": "dft", "energy_above_hull_meV_per_atom": 67}, "notes_on_the_results": {"notes": ["By their coarse meshes of k-points, the list's energies can be several meV off.", "The runs in the list of orders had another structure, spin state or filling of the orbitals than the ground state, so their energies don't measure the coupling of its spins.", "The crystal's relaxation began in space group R-3 with 8 atoms in the primitive cell, and didn't keep that symmetry.", "Spins are parallel out to 4.23 Å, and opposed in all of the Au–Au pairs at 5.30 Å and in none at 5.63 Å. The spins form alternating (010) layers, 5.1 Å apart.", "This is the lowest state found from 15 collinear starts. The list's distances and energies, per Au, are from rougher runs with fewer k-points, on one structure close to the final one. With the two compared states relaxed and with the full k-points, this state lies 23 meV per Au below parallel spins. The list leaves out further states, from −0.2 up.", "The starting structure's symmetry leaves electrons in a partly filled degenerate level, so strains that split it were tried too, and led to this state.", "Parallel spins gain 333 meV per Au on leaving the crystal's symmetry, under which the electrons share a degenerate level's orbitals equally. That comes from filling some of those orbitals rather than others, together with the distortion, and mostly from the filling if the atoms hardly move. The comparison of the orders allows for it.", "Without a U, the gap in r²SCAN of a compound with moments on an open d shell can be several times too narrow."]}}